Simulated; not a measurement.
{"formula": "Y3Ni3Zn", "space_group": "Cmcm", "property": "relaxed structure and formation energy", "method": {"name": "r²SCAN", "program": "dft", "known_error": "On alloys and other crystals with few anions or none in our tests, it missed measured formation enthalpies by 0.05 eV per atom and volumes by 1.5% on average. Its competing phases and elements may have used any of our builds. Put on one zero, their energies agreed within 0.13 meV per atom in nine of ten, but about one magnetic run in fifty ended in another state."}, "notes": ["A learned potential took the relaxation's first steps, and DFT finished it. No distortion of lower symmetry was looked for, except any that an order of spins or orbitals brings, so the crystal may be unstable against one.", "The hull is built from a list of measured and predicted phases of these elements, in the same method. Most of those were relaxed by a learned potential and then loosely by DFT, which in a few left the potential's cell as it was.", "In our tests the cohesive energies of 22 transition metals missed by 0.4 eV per atom on average, and a compound carries its elements' errors in proportion.", "The states at the Fermi level are averaged over about 0.1 eV.", "A label such as Y1 counts that element's sites, in the structure's order.", "The formation energy is relative to hcp Y (ferromagnetic in r²SCAN, unlike the real metal; the moments lower that metal by about 40 meV per Y atom), ferromagnetic fcc Ni and hcp Zn.", "Our list of phases has no other structure of this formula, so none was compared."], "values": {"formation_energy_eV_per_atom": -0.406, "energy_above_hull_meV_per_atom": 5, "cohesive_energy_eV_per_atom": 4.38, "band_gap_eV": 0.0, "states_at_fermi_level_per_eV_per_atom": 0.59, "unenhanced_sommerfeld_coefficient_mJ_per_K2_per_mol_of_atoms": 1.38, "density_g_per_cm3": 6.41, "volume_Å3_per_atom": 18.79, "magnetic_order": "none", "dimensions_of_bonding": 3, "is_polar": false, "nearest_neighbours_Å": {"Ni–Ni": 2.45, "Ni–Zn": 2.52, "Y–Ni": 2.78}, "neighbours": {"Y1": "7 Ni (2 at 2.88, 1 at 2.89 and 4 at 3.02 Å), 2 Zn at 3.24 Å and 6 Y (2 at 3.35 and 4 at 3.52 Å)", "Y2": "6 Ni at 2.78 to 2.94 Å, 3 Zn (1 at 3.16 and 2 at 3.19 Å) and 5 Y (1 at 3.35, 2 at 3.50 and 2 at 3.52 Å)", "Ni1": "2 Ni at 2.45 Å (116° apart) and 7 Y (2 at 2.88, 1 at 2.89 and 4 at 2.92 Å)", "Ni2": "2 Ni at 2.45 and 2.82 Å, 2 Zn at 2.52 Å and 6 Y at 2.78 to 3.02 Å", "Zn": "4 Ni at 2.52 Å and 8 Y (2 at 3.16, 4 at 3.19 and 2 at 3.24 Å) [icosahedron]"}, "lowest_mixture_of_other_formulas": [{"formula": "Y2Ni2Zn", "space_group": "Immm", "share_of_atoms": 0.714, "formation_energy_eV_per_atom": -0.426, "structure_is_by_analogy": true}, {"formula": "YNi", "space_group": "Pnma", "share_of_atoms": 0.286, "formation_energy_eV_per_atom": -0.374, "structure_is_from": "the Materials Project"}], "energy_above_that_mixture_meV_per_atom": 5}, "structure": {"cell": {"a": 4.166, "b": 9.746, "c": 12.96}, "sites": [["Y", "4c", 0, 0.0109, 0.25], ["Y", "8f", 0, 0.2941, 0.1035], ["Ni", "4c", 0, 0.7143, 0.25], ["Ni", "8f", 0, 0.418, 0.5897], ["Zn", "4a", 0, 0, 0]], "relaxed_in": "r²SCAN", "before_relaxation": {"source": "a calculated one from the Alexandria database", "space_group": "Cmcm", "cell": {"a": 4.17, "b": 9.865, "c": 13.069}, "sites": [["Y", "4c", 0, 0.0123, 0.25], ["Y", "8f", 0, 0.2947, 0.1039], ["Ni", "4c", 0, 0.7183, 0.25], ["Ni", "8f", 0, 0.4165, 0.5907], ["Zn", "4a", 0, 0, 0]]}}, "notes_on_the_results": {"notes": ["The relaxed crystal is itself among the listed phases, one built by analogy with a form of La₃Ni₃Zn.", "No lower state came from starting with parallel or opposed spins."]}, "run_times": {"relaxation_and_ground_state": ["The learned potential PET-OMat, first guess at the structure, which DFT may not use (14 atoms): 8 s on 4 vCPUs (AMD EPYC).", "r²SCAN single point, 2 runs (14 atoms): 12 s (180 k-points, light settings) and 35 s (40 k-points, spin-polarised) on 4 vCPUs.", "r²SCAN single point, 9 runs: from 8 s to 38 s (both of those: 14 atoms, 180 k-points, spin-polarised, light settings) on 16 vCPUs, summing to 2.8 min.", "r²SCAN relaxation (14 atoms, 160 k-points, 6 steps): 16 s on 16 vCPUs (AMD EPYC).", "r²SCAN single point with band energies (14 atoms, 160 k-points, bands at 198 k-points): 48 s on 16 vCPUs (Intel Xeon).", "Together these used 66 vCPU-minutes."]}}